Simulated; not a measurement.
{"material": "amorphous Ti₀.₅Y₀.₅O₁.₂₇N₀.₃₂ on monolayer MoS₂", "family": "amorphous insulators on monolayer channels", "design": {"channel": "MoS2", "host": "Y", "guest": "Ti", "share": 0.5, "nitrogen": 0.2}, "what": "one periodic stack of amorphous Ti₀.₅Y₀.₅O₁.₂₇N₀.₃₂ and monolayer MoS₂, with two interfaces", "formula": "Mo12Ti22Y22H8N14O60S24", "method": "A stack is periodic, with one perfect trigonal prismatic sheet of 12 formula units between the two faces of a film of the insulator. The film was melted and quenched alone by the learned potential PET-MAD, with every mass set to 25 u, and four hydrogens on each face, which extra anions balance (two H₂O in an oxide). Restraints kept it within 21 Å, the anions apart, and each hydrogen on an anion near its face. That potential, with D3's dispersion, laid the sheet on the film and set the stack's height. Then r²SCAN+rVV10 relaxed its atoms for up to about eight steps at Γ, and r²SCAN at one other k-point lined up the sheet and the film's middle by the potentials at their atoms. The insulator's edges are medians over 6 cells of the glass alone, which PET-MAD quenched and r²SCAN relaxed. They are from PBE0 with 1/ε∞ of exact exchange, in one snapshot of PET-MAD's zero-point and 300 K vibrations. The sheet is cut from the 2H crystal, as r²SCAN+rVV10 relaxes that. Its edges are the free sheet's in HSE06, each moved as spin–orbit coupling moves r²SCAN's. The code is our DFT code, but for the crystal, the spin–orbit shifts and the glass's ε∞, which are VASP's.", "check_against_measurements": {"summary": "This method failed its check, against 20 barriers for holes by photoemission on MoS₂ and WS₂ of one or more layers. A change of insulator was 1.31 eV off (root mean square), where 0.5 was allowed and predicting no change gives 1.28. The values were 1.0 eV off, and the worst, one each of TiO₂ and ZnO, 2.5 eV. Three changes of channel on silica were 0.95 eV off, against 0.57. Six conduction edges by internal photoemission were from 0.4 eV too low to 1.4 eV too high. These figures are from before hydrogen was tethered to the anions in the melt. The channel's gap, which the barrier for electrons subtracts, is unchecked, as are the density, the permittivity and the bonds.", "properties": {}}, "caveats": ["The barriers rest on the dipoles of the film's faces, which the potential and the assumed amount of hydrogen set, and the standard errors leave that out. The potential feels no long-range field, and nothing keeps a film unpolarised. So a stack's barriers are for the film's middle, between faces whose own can differ by 2 eV. An insulator that is grown on a sheet may meet it quite differently, and its screening of the sheet's gap isn't included.", "A stack has a gap if r²SCAN gives it over 0.3 eV at its one k-point. The others are averaged in, and the mean is unsound if they are the majority.", "By our own rule, a cell is partly crystallised if its cations' strongest Bragg peak is over half a perfect crystal's. Glassy ones have 0.15 to 0.4 of it, and some lie between.", "The hybrid's gaps of these glasses can miss those of real films by about 2 eV either way. Silica's is 9.9 eV against a measured 8.9 (Afanas'ev and Stesmans, 2000).", "The quick quench leaves defects in some films, such as molecules of water, or silicon with under four anions."], "against_photoemission": "This very pair wasn't compared. In the check's TiO₂ on monolayer MoS₂, the barrier for holes is within 0.1 eV of one group's measured value. In the check's TiO₂ on multilayer MoS₂, the barrier for holes is 2.49 eV above one group's measured value. Those two groups' measurements conflict by about 2.5 eV, once the calculated change with thickness is allowed for. Nitrogen moves the valence edge, and this design may miss by another amount.", "this_stack": {"electron_barrier_ev": 2.19, "hole_barrier_ev": -0.033, "r2scan_gap_at_one_k_point_ev": 1.365}, "mean_of_all_stacks": {"electron_barrier_ev": 2.065, "hole_barrier_ev": 0.09, "percent_with_a_gap": 100.0}, "partly_crystallised": false, "strongest_bragg_peak_of_the_cations": 0.188, "closest_pair_across_without_hydrogen": {"atoms": "S–O", "angstrom": 3.01}, "hydrogens_on_no_anion": 0, "oxygens_with_two_or_more_hydrogens": 0, "quench_ps": 14.1, "structure_from_learned_potential": {"lattice_angstrom": [[11.0, 0.0, 0.0], [-5.5, 9.526, 0.0], [0.0, 0.0, 24.75]], "sites_fractional": [["Mo", 0.1826, 0.6744, 0.0591], ["S", 0.8486, 0.3414, 0.9956], ["S", 0.8516, 0.3421, 0.1192], ["Mo", 0.3493, 0.0081, 0.0598], ["S", 0.0159, 0.6763, 0.9969], ["S", 0.0162, 0.6734, 0.1226], ["Mo", 0.1823, 0.1744, 0.0597], ["S", 0.8497, 0.8394, 0.9999], ["S", 0.8492, 0.8416, 0.1238], ["Mo", 0.3494, 0.5077, 0.059], ["S", 0.0152, 0.1721, 0.9964], ["S", 0.0164, 0.1767, 0.1222], ["Mo", 0.5162, 0.8407, 0.0594], ["S", 0.1838, 0.5087, 0.9957], ["S", 0.182, 0.5072, 0.1213], ["Mo", 0.5152, 0.3407, 0.0599], ["S", 0.1816, 0.0073, 0.9973], ["S", 0.1836, 0.0095, 0.1231], ["Mo", 0.6813, 0.6736, 0.0612], ["S", 0.3489, 0.3403, 0.9967], ["S", 0.3487, 0.3418, 0.1223], ["Mo", 0.8489, 0.008, 0.0604], ["S", 0.5178, 0.6746, 0.9967], ["S", 0.5136, 0.674, 0.1228], ["Mo", 0.682, 0.1741, 0.0586], ["S", 0.3505, 0.8422, 0.9966], ["S", 0.3492, 0.8408, 0.1222], ["Mo", 0.8493, 0.5086, 0.0591], ["S", 0.5151, 0.1748, 0.9965], ["S", 0.5168, 0.175, 0.1223], ["Mo", 0.017, 0.8413, 0.061], ["S", 0.6812, 0.5088, 0.9982], ["S", 0.6824, 0.5064, 0.123], ["Mo", 0.0169, 0.3411, 0.0579], ["S", 0.6826, 0.0067, 0.9966], ["S", 0.6812, 0.0083, 0.1223], ["O", 0.774, 0.6015, 0.3198], ["O", 0.8817, 0.1209, 0.2896], ["Y", 0.5713, 0.8823, 0.5327], ["O", 0.779, 0.0391, 0.4935], ["O", 0.2142, 0.4394, 0.462], ["Ti", 0.4124, 0.9515, 0.3057], ["O", 0.9368, 0.7587, 0.8084], ["Ti", 0.4455, 0.6687, 0.3169], ["Ti", 0.7148, 0.6159, 0.4832], ["O", 0.2162, 0.9138, 0.7669], ["O", 0.7316, 0.0124, 0.6004], ["Y", 0.7382, 0.3917, 0.3157], ["Y", 0.8993, 0.9713, 0.441], ["O", 0.4157, 0.0512, 0.6822], ["Y", 0.9552, 0.9755, 0.8135], ["O", 0.3682, 0.0232, 0.3683], ["Y", 0.5005, 0.2446, 0.4193], ["O", 0.1904, 0.4757, 0.5773], ["N", 0.3927, 0.4639, 0.8362], ["O", 0.4776, 0.2335, 0.8206], ["O", 0.6532, 0.5174, 0.7765], ["O", 0.928, 0.1593, 0.7954], ["O", 0.9752, 0.6831, 0.6961], ["Y", 0.2277, 0.7134, 0.5695], ["O", 0.1984, 0.8279, 0.8741], ["N", 0.2029, 0.1387, 0.3123], ["Y", 0.7777, 0.3813, 0.5251], ["Y", 0.0773, 0.5434, 0.7005], ["Ti", 0.605, 0.887, 0.7943], ["O", 0.1656, 0.6369, 0.3994], ["O", 0.6254, 0.7932, 0.2996], ["O", 0.2434, 0.7441, 0.6594], ["O", 0.4363, 0.3932, 0.613], ["N", 0.7549, 0.2735, 0.2386], ["N", 0.0363, 0.5586, 0.511], ["Ti", 0.8853, 0.6154, 0.6243], ["O", 0.6632, 0.441, 0.4605], ["O", 0.4799, 0.7296, 0.6018], ["O", 0.8916, 0.3167, 0.4572], ["O", 0.2204, 0.4679, 0.7279], ["O", 0.343, 0.2829, 0.7271], ["O", 0.3545, 0.2315, 0.4984], ["Ti", 0.3973, 0.6074, 0.4603], ["O", 0.5972, 0.0233, 0.2987], ["O", 0.8947, 0.2745, 0.56], ["Ti", 0.2099, 0.2247, 0.4593], ["N", 0.0745, 0.7999, 0.351], ["O", 0.9231, 0.477, 0.6245], ["Y", 0.451, 0.0529, 0.7695], ["O", 0.1241, 0.6211, 0.7869], ["O", 0.4143, 0.5037, 0.2904], ["O", 0.9304, 0.3116, 0.7121], ["Ti", 0.7977, 0.2078, 0.7762], ["N", 0.862, 0.7359, 0.4347], ["Ti", 0.7265, 0.154, 0.4383], ["O", 0.9947, 0.1529, 0.6327], ["O", 0.7246, 0.8135, 0.7821], ["O", 0.6888, 0.4765, 0.8751], ["Y", 0.0559, 0.4025, 0.3927], ["O", 0.8273, 0.3644, 0.816], ["Ti", 0.8414, 0.9769, 0.6705], ["Y", 0.8024, 0.706, 0.7277], ["Y", 0.792, 0.2275, 0.6417], ["Y", 0.5285, 0.314, 0.6735], ["O", 0.4439, 0.6493, 0.39], ["N", 0.042, 0.7867, 0.599], ["O", 0.5072, 0.7524, 0.8447], ["O", 0.5099, 0.3182, 0.3288], ["Y", 0.0813, 0.7396, 0.4523], ["Y", 0.3169, 0.6081, 0.7952], ["Y", 0.6397, 0.6487, 0.8506], ["O", 0.982, 0.4931, 0.323], ["N", 0.3234, 0.7505, 0.3026], ["O", 0.8959, 0.9284, 0.3481], ["N", 0.6385, 0.0628, 0.8107], ["O", 0.4469, 0.8216, 0.7502], ["N", 0.141, 0.037, 0.4311], ["O", 0.3462, 0.3318, 0.4017], ["Y", 0.4817, 0.8786, 0.6604], ["O", 0.7367, 0.7897, 0.6565], ["N", 0.5692, 0.6537, 0.4993], ["O", 0.2051, 0.8959, 0.5136], ["O", 0.7064, 0.5397, 0.6599], ["Ti", 0.8802, 0.7526, 0.3571], ["Ti", 0.9025, 0.0985, 0.5537], ["O", 0.1695, 0.1684, 0.8121], ["Y", 0.5882, 0.6123, 0.5991], ["Ti", 0.1051, 0.7677, 0.8101], ["O", 0.7211, 0.0333, 0.7053], ["O", 0.6496, 0.2656, 0.7374], ["O", 0.7699, 0.5874, 0.5532], ["Ti", 0.0679, 0.409, 0.5208], ["O", 0.3654, 0.7352, 0.4915], ["O", 0.0178, 0.1832, 0.4011], ["O", 0.3498, 0.0137, 0.2505], ["Ti", 0.7282, 0.9749, 0.3231], ["Ti", 0.6696, 0.3756, 0.8068], ["O", 0.693, 0.2477, 0.3819], ["N", 0.0837, 0.2046, 0.5189], ["O", 0.1537, 0.3491, 0.3242], ["Ti", 0.3532, 0.3352, 0.3274], ["Y", 0.1715, 0.9106, 0.6768], ["O", 0.2203, 0.0742, 0.6021], ["Ti", 0.1881, 0.0028, 0.3635], ["Ti", 0.3492, 0.2912, 0.8009], ["Ti", 0.0452, 0.1628, 0.3271], ["N", 0.5914, 0.1488, 0.4839], ["Y", 0.4317, 0.1154, 0.5524], ["Ti", 0.1336, 0.6703, 0.3315], ["O", 0.4289, 0.93, 0.5781], ["O", 0.6265, 0.2616, 0.6], ["O", 0.713, 0.9954, 0.3954], ["Ti", 0.0883, 0.9348, 0.5559], ["Y", 0.0902, 0.2371, 0.7305], ["O", 0.9174, 0.928, 0.5377], ["O", 0.8053, 0.8665, 0.8818], ["N", 0.9733, 0.9765, 0.7172], ["Y", 0.2181, 0.2854, 0.5942], ["H", 0.6624, 0.2, 0.2222], ["H", 0.8144, 0.3362, 0.2078], ["H", 0.8039, 0.2199, 0.2516], ["H", 0.304, 0.0686, 0.2565], ["H", 0.7121, 0.4469, 0.9082], ["H", 0.8084, 0.8996, 0.9179], ["H", 0.3473, 0.4385, 0.874], ["H", 0.1761, 0.7955, 0.9107]]}, "structure_after_r2scan": {"lattice_angstrom": [[11.0, 0.0, 0.0], [-5.5, 9.526, 0.0], [0.0, 0.0, 24.75]], "sites_fractional": [["Mo", 0.2074, 0.6857, 0.0632], ["S", 0.8733, 0.353, 0.9992], ["S", 0.876, 0.3532, 0.1238], ["Mo", 0.3732, 0.0187, 0.0634], ["S", 0.0408, 0.6876, 0.0007], ["S", 0.0407, 0.6849, 0.1268], ["Mo", 0.2067, 0.1854, 0.0633], ["S", 0.8744, 0.8519, 0.0024], ["S", 0.8738, 0.8535, 0.1279], ["Mo", 0.3738, 0.519, 0.0632], ["S", 0.0397, 0.1837, 0.9998], ["S", 0.0408, 0.1872, 0.1264], ["Mo", 0.54, 0.8522, 0.0634], ["S", 0.2085, 0.5202, 0.9994], ["S", 0.2066, 0.5182, 0.126], ["Mo", 0.5398, 0.352, 0.0635], ["S", 0.206, 0.0182, 0.0005], ["S", 0.208, 0.0203, 0.1271], ["Mo", 0.7069, 0.6861, 0.0648], ["S", 0.3734, 0.3519, 0.0001], ["S", 0.3732, 0.3523, 0.1265], ["Mo", 0.8735, 0.0193, 0.064], ["S", 0.5418, 0.6859, 0.0004], ["S", 0.5387, 0.6856, 0.127], ["Mo", 0.7064, 0.1855, 0.0625], ["S", 0.3739, 0.8526, 0.0002], ["S", 0.3733, 0.8521, 0.1266], ["Mo", 0.8739, 0.5199, 0.063], ["S", 0.539, 0.1855, 0.9998], ["S", 0.5401, 0.1852, 0.1261], ["Mo", 0.0409, 0.8531, 0.0646], ["S", 0.7064, 0.5206, 0.0014], ["S", 0.707, 0.5179, 0.1271], ["Mo", 0.0416, 0.3526, 0.062], ["S", 0.707, 0.0181, 0.0001], ["S", 0.706, 0.0198, 0.1265], ["O", 0.7638, 0.6003, 0.3194], ["O", 0.8745, 0.1192, 0.2882], ["Y", 0.5618, 0.879, 0.531], ["O", 0.7677, 0.0327, 0.4927], ["O", 0.2067, 0.4362, 0.4602], ["Ti", 0.4044, 0.948, 0.304], ["O", 0.9298, 0.7536, 0.8073], ["Ti", 0.4395, 0.6673, 0.3148], ["Ti", 0.7076, 0.6115, 0.4816], ["O", 0.2102, 0.9138, 0.7672], ["O", 0.7223, 0.0098, 0.6003], ["Y", 0.7294, 0.3918, 0.316], ["Y", 0.8925, 0.9698, 0.441], ["O", 0.4095, 0.0488, 0.681], ["Y", 0.9517, 0.9727, 0.812], ["O", 0.361, 0.0192, 0.3661], ["Y", 0.4917, 0.2413, 0.4173], ["O", 0.1826, 0.4686, 0.5753], ["N", 0.3907, 0.4645, 0.8349], ["O", 0.472, 0.2301, 0.8199], ["O", 0.6484, 0.5144, 0.7748], ["O", 0.9262, 0.1572, 0.7942], ["O", 0.9695, 0.6792, 0.6949], ["Y", 0.2208, 0.7064, 0.5685], ["O", 0.1867, 0.8188, 0.8756], ["N", 0.1971, 0.1367, 0.3107], ["Y", 0.769, 0.3766, 0.5233], ["Y", 0.0733, 0.5418, 0.6995], ["Ti", 0.6024, 0.8871, 0.7905], ["O", 0.1583, 0.6335, 0.3973], ["O", 0.6222, 0.7879, 0.2989], ["O", 0.2381, 0.7407, 0.6585], ["O", 0.4301, 0.3913, 0.613], ["N", 0.7386, 0.2641, 0.2401], ["N", 0.0278, 0.5533, 0.5087], ["Ti", 0.8776, 0.6087, 0.6234], ["O", 0.6532, 0.4361, 0.4588], ["O", 0.4723, 0.726, 0.6], ["O", 0.8792, 0.3104, 0.4557], ["O", 0.2174, 0.4683, 0.7283], ["O", 0.338, 0.2803, 0.7267], ["O", 0.3349, 0.2341, 0.504], ["Ti", 0.3884, 0.6033, 0.4581], ["O", 0.5885, 0.0169, 0.2976], ["O", 0.8854, 0.2706, 0.5589], ["Ti", 0.199, 0.2221, 0.4572], ["N", 0.0666, 0.7966, 0.3495], ["O", 0.9174, 0.4716, 0.6246], ["Y", 0.4458, 0.0508, 0.768], ["O", 0.1197, 0.6206, 0.7858], ["O", 0.4039, 0.5014, 0.2881], ["O", 0.9269, 0.3088, 0.7116], ["Ti", 0.7965, 0.2073, 0.7753], ["N", 0.8575, 0.7352, 0.4336], ["Ti", 0.7149, 0.1482, 0.4368], ["O", 0.9898, 0.1492, 0.63], ["O", 0.7229, 0.8124, 0.7808], ["O", 0.6818, 0.4734, 0.8749], ["Y", 0.0462, 0.3989, 0.3921], ["O", 0.8226, 0.3624, 0.8156], ["Ti", 0.8373, 0.9747, 0.6693], ["Y", 0.7976, 0.7036, 0.7257], ["Y", 0.7866, 0.226, 0.6409], ["Y", 0.5221, 0.3121, 0.6725], ["O", 0.4358, 0.647, 0.3877], ["N", 0.0338, 0.7789, 0.5986], ["O", 0.5087, 0.7545, 0.8428], ["O", 0.501, 0.3162, 0.3282], ["Y", 0.0781, 0.7381, 0.4506], ["Y", 0.3135, 0.6095, 0.7946], ["Y", 0.6384, 0.6474, 0.8475], ["O", 0.971, 0.4865, 0.3229], ["N", 0.3142, 0.747, 0.3007], ["O", 0.8948, 0.9313, 0.3473], ["N", 0.6347, 0.0608, 0.8097], ["O", 0.4409, 0.8217, 0.7487], ["N", 0.1384, 0.0342, 0.4302], ["O", 0.3411, 0.3301, 0.4015], ["Y", 0.4769, 0.8769, 0.6582], ["O", 0.7304, 0.7877, 0.6556], ["N", 0.5608, 0.6488, 0.4975], ["O", 0.1979, 0.8897, 0.5133], ["O", 0.6998, 0.5366, 0.6588], ["Ti", 0.8735, 0.7521, 0.3559], ["Ti", 0.893, 0.0952, 0.5528], ["O", 0.1654, 0.1657, 0.8119], ["Y", 0.5817, 0.6093, 0.5978], ["Ti", 0.0994, 0.7658, 0.8095], ["O", 0.7184, 0.03, 0.706], ["O", 0.6447, 0.2628, 0.7369], ["O", 0.7621, 0.5824, 0.5516], ["Ti", 0.0584, 0.4034, 0.5196], ["O", 0.3576, 0.7313, 0.4896], ["O", 0.0124, 0.1805, 0.4003], ["O", 0.3447, 0.014, 0.2481], ["Ti", 0.7212, 0.9707, 0.3217], ["Ti", 0.6638, 0.3714, 0.8051], ["O", 0.6811, 0.2428, 0.3806], ["N", 0.0663, 0.1998, 0.5141], ["O", 0.1484, 0.3469, 0.3247], ["Ti", 0.343, 0.3338, 0.3268], ["Y", 0.1648, 0.9061, 0.6759], ["O", 0.2109, 0.0662, 0.6015], ["Ti", 0.1811, 0.9994, 0.3622], ["Ti", 0.3447, 0.2893, 0.8002], ["Ti", 0.0375, 0.1591, 0.3261], ["N", 0.5802, 0.1442, 0.4828], ["Y", 0.4222, 0.1105, 0.5521], ["Ti", 0.1236, 0.6656, 0.3297], ["O", 0.4196, 0.9253, 0.577], ["O", 0.6194, 0.2581, 0.5992], ["O", 0.7067, 0.992, 0.3938], ["Ti", 0.079, 0.9259, 0.5555], ["Y", 0.0884, 0.2356, 0.7283], ["O", 0.9122, 0.9257, 0.5373], ["O", 0.81, 0.8565, 0.8845], ["N", 0.9703, 0.9731, 0.7153], ["Y", 0.2178, 0.2783, 0.5864], ["H", 0.6431, 0.1865, 0.2275], ["H", 0.7926, 0.3199, 0.2072], ["H", 0.7908, 0.2145, 0.2544], ["H", 0.2994, 0.0684, 0.2568], ["H", 0.7349, 0.4619, 0.9033], ["H", 0.7889, 0.9048, 0.912], ["H", 0.3408, 0.438, 0.8718], ["H", 0.1491, 0.7859, 0.9112]]}, "definitions": "The barrier for holes is the channel's valence edge less the insulator's, and that for electrons is the insulator's conduction edge less the channel's. By our own rule, the glass's valence edge passes over one filled level for every 20 anions, which in oxides usually puts it 0.2 to 0.7 eV under the highest, and with nitrogen can put it further. Its conduction edge passes over up to as many empty levels that are spread over fewer than ten atoms.", "run_times": ["r²SCAN and HSE06 on the channel in our DFT code, 2 runs (3 to 12 atoms): 8 to 30 s each on 16 vCPUs (AMD EPYC, Intel Xeon).", "melt, quench and vibrations of the glass with PET-MAD, 6 runs (104 atoms): 1,486 to 3,245 s each on 4 vCPUs (AMD EPYC).", "r²SCAN relaxation of the glass in our DFT code, 6 runs (104 atoms): 222 to 560 s each on 16 vCPUs (AMD EPYC).", "levels of the glass in our DFT code, once with HSE06 and twice with dielectric-dependent PBE0, 6 runs (104 atoms): 264 to 636 s each on 16 vCPUs (AMD EPYC, Intel Xeon).", "melt and quench of the film with PET-MAD, 16 runs (126 atoms): 1,068 to 2,293 s each on 4 vCPUs (AMD EPYC, Intel Xeon).", "relaxation of the sheet on the film with PET-MAD and D3, 16 runs (162 atoms): 354 to 714 s each on 4 vCPUs (AMD EPYC, Intel Xeon).", "r²SCAN+rVV10 relaxation of the stack in our DFT code, 16 runs (162 atoms): 73 to 143 s each on 16 vCPUs (AMD EPYC, Intel Xeon)."]}